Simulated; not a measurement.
{"formula": "Ba6As3IBr2", "space_group": "C2/m", "property": "electric field gradients and quadrupole couplings", "method": {"name": "r²SCAN+rVV10", "program": "dft", "known_error": "In our tests on 74 crystals, 83 quadrupole couplings of various elements lay typically 10% from the measured ones, and within 25% four times in five, though small ones can be far off."}, "notes": ["The gradients are for atoms at rest. Vzz is the tensor's principal value of largest size. A coupling is the size of eQVzz/h, for the isotope's tabulated quadrupole moment Q (Stone, IAEA, INDC(NDS)-0833, 2021). A site's number counts its element's sites in the structure's order.", "Spin–orbit coupling is left out, which can move the gradients at and beside I. In our tests it moved some heavy elements' by next to nothing, and Bi's in Bi₂Se₃ by over half.", "The remaining notes are on the crystal's structure and ground state.", "The gap in r²SCAN+rVV10 is typically 20 to 30% too narrow, by our tests."], "values": {"sites": {"Ba1": {"Vzz_1e21_V_per_m2": 3.8, "asymmetry": 0.07, "isotope": "137Ba", "quadrupole_coupling_size_MHz": 21.7, "highest_NQR_line_MHz": 10.9}, "Ba2": {"Vzz_1e21_V_per_m2": 4.18, "asymmetry": 0.55, "isotope": "137Ba", "quadrupole_coupling_size_MHz": 23.8, "highest_NQR_line_MHz": 12.5}, "Ba3": {"Vzz_1e21_V_per_m2": 4.21, "asymmetry": 0.39, "isotope": "137Ba", "quadrupole_coupling_size_MHz": 24.0, "highest_NQR_line_MHz": 12.3}, "As1": {"Vzz_1e21_V_per_m2": 3.44, "asymmetry": 0.25, "isotope": "75As", "quadrupole_coupling_size_MHz": 25.9, "highest_NQR_line_MHz": 13.1}, "As2": {"Vzz_1e21_V_per_m2": 3.17, "asymmetry": 0.18, "isotope": "75As", "quadrupole_coupling_size_MHz": 23.9, "highest_NQR_line_MHz": 12.0}, "I": {"Vzz_1e21_V_per_m2": -3.47, "asymmetry": 0.32, "isotope": "127I", "quadrupole_coupling_size_MHz": 57.8, "highest_NQR_line_MHz": 17.0}, "Br": {"Vzz_1e21_V_per_m2": -1.43, "asymmetry": 0.24, "Vzz_axis": "at 52° to its shortest bond (to Ba)", "isotope": "79Br", "quadrupole_coupling_size_MHz": 10.7, "highest_NQR_line_MHz": 5.41}}}, "structure": {"cell": {"a": 21.019, "b": 4.778, "c": 9.664, "beta": 104.16}, "sites": [["Ba", "4i", 0.1598, 0, 0.1005], ["Ba", "4i", 0.1761, 0, 0.5662], ["Ba", "4i", 0.4928, 0, 0.7743], ["As", "2a", 0, 0, 0], ["As", "4i", 0.3338, 0, 0.6682], ["I", "2c", 0, 0, 0.5], ["Br", "4i", 0.3329, 0, 0.1664]], "relaxed_in": "r²SCAN+rVV10", "starting_structure": "a calculated one from the Alexandria database"}, "ground_state": {"method": "r²SCAN+rVV10", "program": "dft", "energy_above_hull_meV_per_atom": 6, "magnetic_order": "none"}, "notes_on_the_results": {"notes": ["By Löwdin's projections, Br's p orbital along the axis of Vzz holds 1.81 electrons, and the two across it 1.82 each on average. These counts move charge from anions to cations, so they compare only between sites with like neighbours, and to about 0.03 electron. In our tests an imbalance of under 0.2 electron followed the gradient poorly."]}, "run_times": {"this_property": ["r²SCAN+rVV10 single point with electric field gradients (12 atoms, 96 k-points): 8 s on 16 vCPUs (AMD EPYC).", "r²SCAN+rVV10 single point (12 atoms, 96 k-points): 10 s on 16 vCPUs (AMD EPYC).", "Together these used 4.8 vCPU-minutes."]}}